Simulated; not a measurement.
{"formula": "TbPtGe2", "space_group": "Immm", "property": "electric field gradients and quadrupole couplings", "method": {"name": "r²SCAN", "program": "our DFT code", "known_error": "These runs use's own PAW data, which differ from the ground state's."}, "notes": ["The gradients are for atoms at rest. Vzz is the tensor's principal value of largest size. A coupling is the size of eQVzz/h, for the isotope's tabulated quadrupole moment Q (Stone, IAEA, INDC(NDS)-0833, 2021). A site's number counts its element's sites in the structure's order.", "Spin–orbit coupling is left out, which can move the gradients at and beside Pt. In our tests it moved some heavy elements' by next to nothing, and Bi's in Bi₂Se₃ by over half.", "We haven't compared a gradient at Pt with measurement, so the known error doesn't cover it.", "In our tests on five metals of lanthanides with 4f in the core, each relaxed in both codes, our DFT code's and VASP's gradients at atoms other than the lanthanide and Pt differed by up to a quarter, and small ones and their asymmetries by more.", "Any hyperfine field from the 4f moments of Tb is left out.", "The remaining notes are on the crystal's structure and ground state.", "Tb is calculated as trivalent, with its 4f electrons held in the core, so their moment and levels are left out. Its PAW file is pslibrary's, regenerated with an added f projector that was set by agreement with VASP.", "The ground state's values with spin–orbit coupling are our DFT code's without it, plus the changes that VASP finds in r²SCAN, since our DFT code can't add it with our PAW files that hold 4f electrons in the core."], "caution": "Some of these results are doubtful; see the notes after them.", "values": {"sites": {"Tb1": {"Vzz_1e21_V_per_m2": null}, "Tb2": {"Vzz_1e21_V_per_m2": null}, "Pt": {"Vzz_1e21_V_per_m2": 6.74, "asymmetry": 0.9, "Vzz_axis": "towards a neighbouring Ge"}, "Ge1": {"Vzz_1e21_V_per_m2": -9.85, "asymmetry": 0.74, "isotope": "73Ge", "quadrupole_coupling_size_MHz": 46.7, "highest_NQR_line_MHz": 7.43}, "Ge2": {"Vzz_1e21_V_per_m2": 3.09, "asymmetry": 0.48, "isotope": "73Ge", "quadrupole_coupling_size_MHz": 14.7, "highest_NQR_line_MHz": 2.4}, "Ge3": {"Vzz_1e21_V_per_m2": 9.28, "asymmetry": 0.18, "isotope": "73Ge", "quadrupole_coupling_size_MHz": 44.0, "highest_NQR_line_MHz": 7.31}}}, "structure": {"cell": {"a": 4.328, "b": 8.7, "c": 16.42}, "sites": [["Tb", "4g", 0, 0.2382, 0], ["Tb", "4i", 0, 0, 0.2011], ["Pt", "8l", 0, 0.2474, 0.3517], ["Ge", "4i", 0, 0, 0.4274], ["Ge", "4j", 0.5, 0, 0.0739], ["Ge", "8l", 0, 0.3496, 0.201]], "relaxed_in": "r²SCAN", "starting_structure": "a measured one from the Crystallography Open Database"}, "ground_state": {"method": "r²SCAN", "program": "our DFT code", "energy_above_hull_meV_per_atom": 0, "magnetic_order_without_4f_moments": "none"}, "notes_on_the_results": {"notes": ["In 10²¹ V/m², Vzz comes out as +7.48 (asymmetry 0.27) at Tb1 and −4.61 (asymmetry 0.21) at Tb2. That isn't given as a value, since the 4f electrons are frozen as a round shell, which leaves out their own gradient.", "At Pt, a coarser mesh of k-points changes the gradient by 6%.", "By Löwdin's projections in our DFT code, Pt's d orbitals hold 8.92 electrons, and dxy + dx²−y² − (dxz + dyz)/2 − dz² is +0.05, with z along the axis of Vzz. These counts move charge from anions to cations, so they compare only between sites with like neighbours, and to about 0.03 electron. A positive imbalance makes Vzz more positive, but uneven p orbitals, which aren't counted, often outweigh it.", "The gradient at Pt is what is left of large parts that cancel.", "At Ge1, Ge2 and Ge3, a coarser mesh of k-points may change the gradient by up to a quarter, or by 0.04 × 10²¹ V/m² where it is small.", "Where the asymmetry is near 1, Vzz's sign and axis say little."]}, "run_times": {"this_property": ["Our DFT code, r²SCAN single point with electric field gradients (16 atoms, 648 k-points): 1.9 min on 4 vCPUs (Intel Xeon).", "Our DFT code, r²SCAN single point with electric field gradients on a coarser k-mesh as a check (16 atoms, 288 k-points): 66 s on 4 vCPUs (Intel Xeon).", "Our DFT code, r²SCAN single point (16 atoms, 288 k-points): 24 s on 16 vCPUs (AMD EPYC).", "Together these used 19 vCPU-minutes."]}}